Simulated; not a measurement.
{"step": "H in a bond of the channel → H on the interface's O, in a cell of charge +1", "site": "one of the stack's own O atoms", "place": "1.0 Å into the amorphous Al₂O₃ from interface 1, the upper cation-terminated (001) face of In₀.₅Ga₀.₅As under Al₂O₃", "stack": "Al₂O₃ on cation-terminated In₀.₅Ga₀.₅As(001)", "series": ["a proton that crosses the interface in a stack of Al₂O₃ on cation-terminated In₀.₅Ga₀.₅As(001)"], "model": "The clean cell has 262 atoms and is 11.8 × 11.7 Å in the plane. It repeats 19 Å of In₀.₅Ga₀.₅As and 13 Å of amorphous Al₂O₃, with no vacuum. The cell is a periodic stack of 19 Å of In₀.₅Ga₀.₅As(001), at its own r²SCAN lattice in the plane, and 13 Å of amorphous Al₂O₃, of about 3.2 g/cm³. The alloy is ordered, with In and Ga in alternate planes that are normal to the interface. The channel's two faces have 19 In–O, 14 Ga–O and 2 Ga–H bonds. The film has just enough oxygen to close every shell. The learned potentials NEP89 and PET-MAD melted the film and cooled it over about 140 ps, with restraints that kept the faces' chosen bonds, the layers and a small dipole, and kept it from crystallising. It was chosen from several such quenches for a clean gap and a weak field in the channel, in r²SCAN. r²SCAN made and undid 12 defects in it, to let it settle, and relaxed its atoms and its period. A real interface has many local structures, and this is only one model. The disorder of so small a cell leaves a built-in field of about 0.5 V/nm in the film, in HSE06, which shifts its levels with depth.", "method": "Plane-wave PAW DFT in our DFT code, with waves that fade out about a cutoff of 510 eV and end at 561, the one k-point (¼, ¼, ¼) and 0.01 eV of Gaussian smearing. A model of springs sketched routes for this step, with its possible partners and the sides from which they meet. A learned potential followed those, and proposed 2 routes. The meta-GGA r²SCAN took a single point at each one's top, and relaxed the ends of each, with all atoms free in a fixed lattice. It ran a climbing-image nudged elastic band of five inner images on 2 of them, and the one with about the lowest top is given, with a preference for the named bonds and for low ends. The screened hybrid HSE06 then relaxed that route's ends and band again. The values in the double range-separated hybrid HISS are single points on HSE06's structures. A charge's periodic images are removed by this study's own solution of Komsa and Pasquarello's model for layered dielectrics. A band edge is the bulk's in the same functional, lined up by the potential in its layer. Every functional's start, top and end were solved with a search for lower electronic states. This is one step at one site of one model, and another mechanism can be lower. The energies have no vibrations, tunnelling or temperature.", "known_errors": "Against 10 measured activation energies of H₂'s reaction with dangling bonds and of the H's loss, with zero-point terms, HSE06 was 0.35 eV off on average (16% of their size). That missed our marks, but beat predicting no change between like cases. The others' mean misses were: HISS 0.36 eV (17%), r²SCAN 0.39 eV (18%). At the Si and Ge of a channel, its barriers counted from H₂ in the gas were on average 0.33 eV too low (21%), and its energies to free an H atom 0.48 eV too high (18%). Some of the measured barriers count from H₂ dissolved in the oxide, which could move that first error by 0.1 eV (6%) either way. Those are all in Si, SiGe, SiC or SiO₂, and no other material's, passivant's or step's energy was checked. In 162 cases drawn at random, a wider search from another seed found a top over 0.1 eV lower in r²SCAN for 11, by up to 1.05 eV (65% of its barrier). In 124 cases, VASP's r²SCAN barrier on the same structures differed by 0.01 eV on average (0.9%).", "conventions": "The reaction energy is the end's less the start's. Each is this route's own local minimum, with the reactants or the products side by side, and their lowest form can lie well under it. Atoms keep their numbers in the clean stack, but for added ones and the site's own H, which follow those, and z runs across the layers. Each near atom is given in one periodic image, so a bond may cross the cell's edge. An IAO charge is an atom's charge in our DFT code's intrinsic atomic orbitals. This thin cell's gap is wider than the bulk's, so it can hold a carrier on atoms that it would leave in a thick layer.", "bonds_in_HSE06": {"broken": ["As89–H263", "In99–H263"], "formed": ["As89–In99", "O137–H263"]}, "barrier_eV": {"HSE06": 0.35, "HISS": 0.49, "r²SCAN": 0.29}, "reverse_barrier_eV": {"HSE06": 1.49, "HISS": 1.64, "r²SCAN": 1.32}, "reaction_energy_eV": {"HSE06": -1.13, "HISS": -1.15, "r²SCAN": -1.03}, "agreement_of_the_functionals": {"spread_of_the_barrier": "0.20 eV, or 57% of HSE06's barrier", "all_give_the_reaction_energy_one_sign": true}, "paths": {"HSE06": {"distance_along_it_angstrom": [0.0, 0.87, 1.85, 2.49, 3.25, 3.68, 4.38], "uncorrected_energy_eV": [0.0, 0.08, 0.36, -0.82, -1.05, -1.06, -1.14], "lengths_angstrom": {"As89–In99": [3.63, 3.41, 2.88, 2.79, 2.74, 2.75, 2.72], "As89–H263": [1.51, 1.52, 1.68, 2.39, 2.84, 2.86, 3.14], "Ga98–H263": [3.19, 2.98, 2.77, 2.99, 3.31, 3.15, 3.16], "In99–H263": [2.14, 2.24, 2.52, 2.69, 2.71, 2.68, 2.71], "O137–H263": [3.13, 2.47, 1.6, 0.99, 0.96, 0.97, 1.0]}}, "r²SCAN": {"distance_along_it_angstrom": [0.0, 0.64, 1.12, 1.75, 2.42, 3.12, 3.83], "uncorrected_energy_eV": [0.0, 0.04, 0.15, 0.29, -0.77, -0.97, -1.04], "lengths_angstrom": {"As89–In99": [3.6, 3.45, 3.22, 2.87, 2.8, 2.75, 2.73], "As89–H263": [1.51, 1.52, 1.54, 1.67, 2.41, 2.83, 3.12], "Ga98–H263": [3.18, 3.01, 2.88, 2.77, 3.01, 3.15, 3.16], "In99–H263": [2.13, 2.21, 2.32, 2.53, 2.69, 2.68, 2.7], "O137–H263": [3.05, 2.57, 2.18, 1.62, 0.99, 0.97, 1.0]}}}, "hydrogen's_vibrations_in_r²SCAN": {"moving_atoms_with_all_others_held": ["H263"], "harmonic_modes_per_cm": {"start": [367, 459, 2169], "top": [461, 780, 901], "end": [928, 1212, 2881]}, "note": "The top's unstable mode needs atoms that are held here, so it isn't among these, and the top's zero-point term keeps a mode too many.", "zero_point_energy_to_add_eV": {"barrier": {"H": -0.053, "D": -0.037}, "reverse_barrier": {"H": -0.178, "D": -0.126}, "reaction_energy": {"H": 0.126, "D": 0.089}}}, "rates": {"about": "Estimates as (kT/h) exp(−barrier/kT), with any zero-point term above, and with no entropy or tunnelling. They are for atoms that already lie as at that end, so the supply of a reactant isn't in them. A barrier under 0.15 eV has none, nor has a path with no top between its ends, or an end that is held or that lies over a dip. The isotope ratio is from the harmonic partition functions of the modes above. An error of 0.1 eV is a factor of 18 at 125 °C, and of 6 at 400 °C.", "forward at 125 °C": {"log10_per_second": {"HSE06": 9.2, "HISS": 7.4, "r²SCAN": 9.9}, "spread_in_decades": 2.5, "rate_over_that_with_D_for_every_moving_H": 1.6}, "forward at 400 °C": {"log10_per_second": {"HSE06": 10.9, "HISS": 9.9, "r²SCAN": 11.4}, "spread_in_decades": 1.5, "rate_over_that_with_D_for_every_moving_H": 1.3}, "reverse at 125 °C": {"log10_per_second": {"HSE06": -3.7, "HISS": -5.6, "r²SCAN": -1.5}, "spread_in_decades": 4.1, "rate_over_that_with_D_for_every_moving_H": 3.7}, "reverse at 400 °C": {"log10_per_second": {"HSE06": 3.3, "HISS": 2.2, "r²SCAN": 4.6}, "spread_in_decades": 2.4, "rate_over_that_with_D_for_every_moving_H": 1.9}}, "electrons_in_HSE06": {"gap of In₀.₅Ga₀.₅As, eV": 0.52, "start": {"iao_charges": {"H263": -0.04, "As89": 0.02, "Ga98": 0.68, "O137": -0.94}}, "top": {"iao_charges": {"H263": 0.19, "As89": -0.2, "Ga98": 0.67, "O137": -0.89}}, "end": {"iao_charges": {"H263": 0.38, "As89": -0.2, "Ga98": 0.64, "O137": -0.79}}}, "ends_in_HSE06": {"start": [{"atom": "H263", "bonds_angstrom": {"As89": 1.512, "In99": 2.139}, "bond_angles_degrees": [167.3]}, {"atom": "As89", "bonds_angstrom": {"H263": 1.512, "Ga84": 2.471, "Ga98": 2.514, "In81": 2.669}, "bond_angles_degrees": [101.7, 102.1, 104.4, 107.3, 115.8, 123.6]}, {"atom": "Ga98", "bonds_angstrom": {"O110": 1.854, "O107": 1.894, "As90": 2.388, "As89": 2.514}, "bond_angles_degrees": [95.8, 100.1, 107.6, 110.6, 120.7, 123.8]}, {"atom": "O137", "bonds_angstrom": {"Al234": 1.699, "Al248": 1.706}, "bond_angles_degrees": [107.4]}], "end": [{"atom": "H263", "bonds_angstrom": {"O137": 1.0}}, {"atom": "As89", "bonds_angstrom": {"Ga84": 2.476, "Ga98": 2.521, "In81": 2.65, "In99": 2.722}, "bond_angles_degrees": [98.6, 106.9, 109.8, 111.5, 113.4, 115.6]}, {"atom": "Ga98", "bonds_angstrom": {"O110": 1.894, "O107": 1.902, "As90": 2.401, "As89": 2.521}, "bond_angles_degrees": [96.3, 97.1, 103.5, 118.5, 120.2, 121.3]}, {"atom": "O137", "bonds_angstrom": {"H263": 1.0, "Al248": 1.785, "Al234": 1.792}, "bond_angles_degrees": [105.9, 108.1, 110.6]}]}, "near_atoms_in_HSE06_angstrom": {"start": {"H263": [-1.21, -0.08, -0.85], "O137": [0.88, 0.56, 1.4], "As89": [-0.56, -0.97, -1.88], "In99": [-2.52, 1.01, 0.44], "O111": [-1.89, -0.73, 1.6], "O105": [-1.08, 2.51, 0.12], "Al248": [2.06, -0.64, 1.7], "Ga98": [0.61, -2.67, -0.45], "O110": [1.83, -2.14, 0.84], "Al234": [0.57, 1.34, 2.88], "Ga84": [0.62, 0.68, -3.29], "Al145": [-1.4, -2.41, 1.91], "O107": [-0.94, -3.28, 0.44], "Al202": [-2.09, 0.05, 3.18], "O171": [-0.42, 0.19, 3.86], "O184": [-2.72, 1.5, 2.48], "O134": [0.05, -2.48, 2.93], "O115": [3.56, 0.35, 1.7], "O238": [-0.3, 2.83, 2.86], "O176": [2.23, -1.46, 3.28], "In81": [-2.51, -2.34, -3.09], "Al210": [1.85, -3.22, 2.48], "O257": [2.02, 1.46, 3.87], "As90": [2.01, -4.08, -1.79], "Al170": [3.67, 1.24, 3.27], "O113": [1.79, -4.76, 1.48]}, "top, those over 0.1 Å from the start": {"H263": [0.0, 0.0, 0.0], "O137": [0.8, 0.45, 1.31], "As89": [-0.57, -0.64, -1.44], "In99": [-2.36, 0.85, 0.26], "Ga84": [0.6, 0.71, -3.16], "O184": [-2.7, 1.46, 2.35], "In81": [-2.48, -2.25, -2.92], "O257": [1.98, 1.4, 3.79]}, "end, those over 0.1 Å from the start": {"H263": [-0.1, -0.11, 1.42], "O137": [0.75, 0.41, 1.52], "As89": [-0.84, -0.72, -1.58], "In99": [-2.28, 0.84, 0.12], "O111": [-1.59, -0.79, 1.64], "O105": [-0.98, 2.49, 0.08], "Al248": [2.14, -0.7, 1.73], "Ga98": [0.51, -2.55, -0.49], "Al234": [0.56, 1.36, 3.03], "Ga84": [0.47, 0.64, -3.18], "Al145": [-1.34, -2.52, 1.98], "O184": [-2.66, 1.44, 2.31], "O134": [0.11, -2.54, 3.0], "O115": [3.46, 0.45, 1.65], "In81": [-2.47, -2.24, -3.01], "As90": [1.95, -3.98, -1.78]}}, "other_routes_in_r²SCAN": ["Its top lies 0.02 eV over the given one's."], "run_times": ["r²SCAN relaxation in our DFT code (262 atoms): 176 s on 16 vCPUs (AMD EPYC).", "r²SCAN single point with a search for lower states in our DFT code, 4 runs (262 to 263 atoms): 114 to 299 s each on 32 vCPUs (AMD EPYC, AMD EPYC 9755).", "sketches of the reaction's routes from a model of springs: 5 s on 2 vCPUs (Intel Xeon).", "searches for saddles and their ends with a learned potential, and not DFT (263 atoms): 17 s on one shared H100.", "r²SCAN single point in our DFT code, 2 runs (263 atoms): 84 to 111 s each on 16 vCPUs (AMD EPYC, Intel Xeon 6975P-C).", "r²SCAN relaxation of a reaction's end in our DFT code, 4 runs (263 atoms): 204 to 325 s each on 16 vCPUs (AMD EPYC 9755, Intel Xeon, Intel Xeon 6975P-C).", "r²SCAN elastic band in our DFT code, 2 runs (263 atoms): 494 to 594 s each on 32 vCPUs (AMD EPYC).", "HSE06 relaxation in our DFT code (262 atoms): 330 s on 32 vCPUs (AMD EPYC).", "HSE06 single point with a search for lower states in our DFT code (262 atoms): 55 s on one H200.", "HSE06 relaxation of a reaction's end in our DFT code, 2 runs (263 atoms): 324 to 789 s each on 32 vCPUs (AMD EPYC, Intel Xeon).", "HSE06 elastic band in our DFT code (263 atoms): 134 s on one H100.", "HSE06 single point with a search for lower states in our DFT code, 3 runs (263 atoms): 55 to 56 s each on one H100.", "HISS single point with a search for lower states in our DFT code, 4 runs (262 to 263 atoms): 70 to 74 s each on one H100.", "r²SCAN displacements of hydrogen in our DFT code, 3 runs (263 atoms): 454 to 705 s each on 16 vCPUs (AMD EPYC 9755, Intel Xeon)."]}